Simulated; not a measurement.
{"formula": "Tb3ReO7", "space_group": "Amm2", "property": "Bader charges", "method": {"name": "r²SCAN, with Bader's analysis of the density", "program": "our DFT code", "known_error": "In our tests on ten compounds of lanthanides with 4f in the core, our DFT code's charge on the lanthanide was 0.03 to 0.08 e higher than VASP's, and no other element's differed by more."}, "notes": ["Sites are numbered by element in the order of the structure's list, and are given only where an element's atoms differ by 0.05 e or more.", "A Bader charge is not an oxidation state: in a salt it's usually smaller, and in an alloy it also counts how the atoms share the space.", "Our own script averages the atoms' charges, and gives any maximum of the density on a bond between two like atoms of a non-metal or metalloid to those atoms.", "The values leave out spin–orbit coupling.", "The remaining notes are on the crystal's structure and ground state.", "Tb is calculated as trivalent, with its 4f electrons held in the core, so their moment and levels are left out. Its PAW file is pslibrary's, regenerated with an added f projector that was set by agreement with VASP.", "Tb's filled 4f level can really lie above the anions' bands, and narrow the gap greatly.", "r²SCAN can choose the wrong magnetic order, or give one to a crystal that really has none."], "caution": "The crystal's structure or ground state is in some doubt; see the notes after the results.", "structure": {"cell": {"a": 7.385, "b": 10.467, "c": 7.446}, "sites": [["Tb", "4c", 0.247, 0, 0], ["Tb", "4d", 0, 0.222, 0.3356], ["Tb", "4e", 0.5, 0.2264, 0.749], ["Re", "4c", 0.2517, 0, 0.5435], ["O", "2a", 0, 0, 0.4537], ["O", "2b", 0.5, 0, 0.6489], ["O", "4d", 0, 0.1349, 0.0639], ["O", "4e", 0.5, 0.1323, 0.0239], ["O", "8f", 0.2119, 0.1259, 0.7421], ["O", "8f", 0.2925, 0.135, 0.3796]], "relaxed_in": "r²SCAN", "starting_structure": "a measured one from the Crystallography Open Database"}, "values": {"mean_charges_e": {"Tb": 2.21, "Re": 2.56, "O": -1.31}, "charges_of_unlike_sites_e": {"O1": -1.23, "O2": -1.25, "O3": -1.43, "O4": -1.42, "O5": -1.31, "O6": -1.24}, "mean_basin_volumes_Å3": {"Tb": 13.8, "Re": 10.3, "O": 13.1}}, "ground_state": {"method": "r²SCAN", "program": "our DFT code", "energy_above_hull_meV_per_atom": 32, "magnetic_order_without_4f_moments": "antiferromagnetic"}, "notes_on_the_results": {"notes": ["The remaining notes are on the crystal's structure and ground state.", "The crystal's relaxation began in space group Cmcm with 22 atoms in the primitive cell, and didn't keep that symmetry.", "Against the structure on which the magnetic orders were first compared, the lowest one's relaxation strains the crystal by up to 2.5% and shifts atoms by up to 0.34 Å.", "Without a U, the gap in r²SCAN of a compound with moments on an open d shell can be several times too narrow.", "The ground state leaves out spin–orbit coupling, which is strong on Re, and can change or remove the moments, and with them the order and any gap."]}, "run_times": {"this_property": ["Our DFT code, r²SCAN single point with Bader charges (44 atoms, 64 k-points, spin-polarised): 94 s on 16 vCPUs (AMD EPYC)."]}}